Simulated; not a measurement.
{"formula": "Ba2MgPtO6", "space_group": "Fm-3m", "property": "optical response and colour of a metal", "method": {"name": "r²SCAN", "program": "dft", "known_error": "In our tests on 21 metals, its reflectance near 633 nm missed the measured one by 4 percentage points in the median, but by 19 to 28 in copper, TiN and AuAl₂, and in an earlier test by 38 in VN."}, "notes": ["The spectrum is that of independent particles, without local fields or spin–orbit coupling. The free electrons' damping isn't calculated, but taken as 0.1 eV. The transitions between bands are smeared by 0.1 eV, and their lifetimes, which would smooth peaks and dips, are left out.", "A reflectance is a flat surface's at normal incidence, and the colour is that of its mirror reflection in daylight. They and ε are means over polarisations. The film is free-standing and has that mean ε, and the sunlight is AM1.5G. The sphere is far smaller than the wavelength, and a value for a range is a mean over photon energy. The dip is the lowest clear local minimum from 390 to 750 nm, and its place is only rough.", "These are the figures of the magnetic order that is given, and can change much with that order. The plasma energy and colour can be far off if the moments are false.", "The remaining notes are on the crystal's structure and ground state.", "Without a U, r²SCAN can turn an insulating oxide or halide with moments into a metal.", "The magnetic orders were compared without spin–orbit coupling, which is strong on Pt, and can change which is lowest.", "r²SCAN can give a metal moments that are too large, or that the real one lacks, and can choose the wrong order."], "caution": "Some of these results are doubtful; see the notes after them.", "values": {"unscreened_plasma_energy_of_free_electrons_eV": null, "lowest_plasmon_eV": null, "interband_onset_eV": null, "reflectance_percent": {"450 nm": 8, "550 nm": 7, "633 nm": 16, "650 nm": 21}, "permittivity_at_633_nm": {"ε1": 0.69, "ε2": 2.4}, "dip_in_reflectance": {"wavelength_nm": 510, "reflectance_percent": 4}, "interband_ε2": {"0.5 eV": 4.3, "0.75 eV": 3.2, "1 eV": 6.3, "1.25 eV": 4.2, "1.5 eV": 7.0, "2 eV": 2.2, "3 eV": 0.29, "5 eV": 3.4}, "colour_CIELAB": {"L*": 35, "a*": 22, "b*": 3, "C*": 22}, "sunlight_absorbed_by_an_opaque_piece_percent": 78, "daylight_through_a_10_nm_film_percent": 85, "absorption_of_a_small_sphere_in_water_um2_per_um3": {"400 to 700 nm": 9.4, "700 to 1350 nm": 13}, "mean_interband_ε2_from_800_to_2500_nm": 4.8}, "structure": {"cell": {"a": 8.09}, "sites": [["Ba", "8c", 0.25, 0.25, 0.25], ["Mg", "4a", 0, 0, 0], ["Pt", "4b", 0.5, 0.5, 0.5], ["O", "24e", 0.2579, 0, 0]], "relaxed_in": "r²SCAN", "starting_structure": "a calculated one from the Alexandria database"}, "ground_state": {"method": "r²SCAN", "program": "dft", "energy_above_hull_meV_per_atom": 0, "magnetic_order": "ferromagnetic"}, "notes_on_the_results": {"notes": ["In this method it is a semimetal, whose few free carriers depend on how the Fermi level is smeared. Their plasma energy comes out about 1.1 eV, which is too rough to count as a value, and the plasmon gets none either.", "Up to 8 eV, the mean ε₂ of the transitions between bands has 5 peaks, of which the lowest in energy and the most prominent are 6.3 at 1.0 eV, 7.0 at 1.5 eV, 3.4 at 4.8 eV and 6.0 at 6.4 eV. It is already over 1 at 0.3 eV, the lowest energy that is looked at, so no onset is given. But it falls under 1 higher up. Counting only energies below 5 eV, it stays there longest from 2.36 eV, and that stretch ends at 3.88 eV.", "Between 0.5 and 5 eV, a small sphere of it in water absorbs with its most prominent peak at 1.86 eV, where its cross-section for each volume is 26 μm² per μm³ and ε is 0.27 + 3.4i. The sphere's plasmon needs ε₁ near −3.5 and a small ε₂.", "The remaining notes are on the crystal's structure and ground state.", "By the formula's charges, its Pt has four 5d electrons, and in an octahedron spin–orbit coupling usually leaves such an ion with no moment (J = 0). So the real crystal may well have no moments on Pt, and no order of them. In our tests K₂OsBr₆ and Ba₂YIrO₆ kept their moments even with the coupling, though both are really non-magnetic (Warzanowski et al., doi:10.1103/PhysRevB.108.125120, 2023; and Hammerath et al., arXiv:1707.06027, 2017)."]}, "run_times": {"this_property": ["r²SCAN single point with independent-particle optics (10 atoms, 9×9×9 k-mesh, 100 bands, k·p interpolation between the k-points, spin-polarised): 52 s on 4 vCPUs (AMD EPYC)."]}}